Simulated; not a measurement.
{"formula": "Zn4SeS3", "space_group": "P-43m", "property": "surface energy and band edges", "of": {"face": "(3 3 1)", "terminations": ["half a plane of Zn, with 2 S (out of SeS3) at 0.31 Å and 4 Zn at 1.24 Å beneath it as cut", "SeS (out of SeS3), with half a plane of Zn at 0.32 Å and SeS3 at 1.25 Å beneath it as cut"]}, "method": {"name": "r²SCAN on a slab", "program": "dft"}, "notes": ["The cut isn't flat, but goes round some atoms.", "The cut breaks 6.9 Zn–S (2.34 Å) and 2.3 Zn–Se (2.42 Å) bonds per nm², for the two new faces together.", "The slab's two sides differ, so its energy and stress are their means, and any pair of numbers is in the order of the terminations.", "The slab is bare and stoichiometric. A learned potential (PET-OMat) chose its cut.", "The remaining notes are on the crystal's structure and ground state.", "The gap in r²SCAN is typically 20 to 30% too narrow, by our tests."], "caution": "Some of these results are doubtful; see the notes after them.", "structure": {"cell": {"a": 5.459}, "sites": [["Zn", "4e", 0.2563, 0.2563, 0.2563], ["Se", "1a", 0, 0, 0], ["S", "3c", 0, 0.5, 0.5]], "relaxed_in": "r²SCAN", "starting_structure": "an ordered model of a disordered alloy, made by putting other elements into a structure from the Materials Project or the Crystallography Open Database and relaxing it with the learned potential PET-OMat", "slab": {"atoms": 104, "thickness_A": 16.3, "surface_cell": {"a": 7.72, "b": 17.26, "gamma": 77.1}}}, "values": {"mean_surface_energy_J_per_m2": null, "ionisation_energy_eV": null, "electron_affinity_eV": null}, "ground_state": {"method": "r²SCAN", "program": "dft", "energy_above_hull_meV_per_atom": 8, "magnetic_order": "none"}, "notes_on_the_results": {"notes": ["As cut, the slab has an electric field inside, from a polar cut or from charge that passes between its sides, and it wasn't relaxed. Another termination of this face needn't have one. Such a field tilts a slab's levels, and makes its energy depend on its thickness. So its figures are unreliable, and none is given as a value."], "on_the_method": {"known_error": "None applies, since it gives no value."}}, "run_times": {"this_property": ["The learned potential PET-OMat, first guess at the structure, which DFT may not use (8 atoms): 9 s on 4 vCPUs (AMD EPYC).", "The learned potential PET-OMat, screening and relaxations of candidate slabs, 4 runs (at most 128 atoms): from 38 s (1 face) to 2.2 min (9 faces) on 16 vCPUs, summing to 4.7 min.", "r²SCAN single point, 11 runs: from 11 s (32 atoms, 16 k-points, cell with vacuum) to 6.7 min (104 atoms, 28 k-points, cell with vacuum) on 16 vCPUs (AMD EPYC), summing to 23 min.", "r²SCAN single point, 9 runs: from 7 s (8 atoms, 80 k-points) to 87 s (8 atoms, 1,260 k-points) on 4 vCPUs (AMD EPYC), summing to 4.2 min.", "r²SCAN relaxation in a fixed cell, 4 runs (9 k-points, cell with vacuum, 4 steps): from 11 s (32 atoms) to 22 s (40 atoms) on 16 vCPUs (AMD EPYC), summing to 65 s.", "r²SCAN single point with band energies, 2 runs (cell with vacuum): 35 s (32 atoms, 16 k-points, bands at 24 k-points) and 37 s (40 atoms, 12 k-points, bands at 22 k-points) on 16 vCPUs (AMD EPYC).", "r²SCAN single point with band energies (8 atoms, 54 k-points, bands at 1 k-point): 7 s on 4 vCPUs (AMD EPYC).", "HSE06 single point with band energies (8 atoms, 54 k-points, bands at 1 k-point): 13 s on 16 vCPUs (AMD EPYC).", "HSE06 single point, 2 runs (24 atoms, cell with vacuum): 3.0 min (6 k-points) and 3.5 min (9 k-points) on 16 vCPUs (AMD EPYC).", "Together these used 10 vCPU-hours.", "These runs were for 5 cuts of its faces together."]}}